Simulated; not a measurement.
{"formula": "AcSbOSe2", "space_group": "P4/nmm", "property": "Bader charges", "method": {"name": "r²SCAN+rVV10, with Bader's analysis of the density", "program": "our DFT code", "known_error": "In our tests on over 100 crystals, our DFT code's and VASP's mean charges of an element differed by 0.01 e in the median, and by about 0.3 e at most, in perchlorates, where our DFT code's match a calculation with all the electrons."}, "notes": ["Sites are numbered by element in the order of the structure's list, and are given only where an element's atoms differ by 0.05 e or more.", "A Bader charge is not an oxidation state: in a salt it's usually smaller, and in an alloy it also counts how the atoms share the space.", "Our own script averages the atoms' charges, and gives any maximum of the density on a bond between two like atoms of a non-metal or metalloid to those atoms.", "The values leave out spin–orbit coupling.", "The remaining notes are on the crystal's structure and ground state.", "With spin–orbit coupling a gap in r²SCAN+rVV10 is usually too narrow, so it needn't be nearer the real one than the gap without."], "caution": "The crystal's structure or ground state is in some doubt; see the notes after the results.", "values": {"mean_charges_e": {"Ac": 2.17, "Sb": 1.0, "O": -1.43, "Se": -0.87}, "charges_of_unlike_sites_e": {"Se1": -0.72, "Se2": -1.02}, "mean_basin_volumes_Å3": {"Ac": 22.5, "Sb": 24.2, "O": 13.7, "Se": 32.5}}, "structure": {"origin_choice": 2, "cell": {"a": 4.153, "c": 14.542}, "sites": [["Ac", "2c", 0.25, 0.25, 0.0905], ["Sb", "2c", 0.25, 0.25, 0.6279], ["O", "2a", 0.75, 0.25, 0], ["Se", "2c", 0.25, 0.25, 0.3911], ["Se", "2c", 0.25, 0.25, 0.8015]], "relaxed_in": "r²SCAN+rVV10", "starting_structure": "a calculated one from the Alexandria database"}, "ground_state": {"method": "r²SCAN+rVV10", "program": "our DFT code", "energy_above_hull_meV_per_atom": 0, "magnetic_order": "none"}, "notes_on_the_results": {"notes": ["The remaining notes are on the crystal's structure and ground state.", "In r²SCAN+rVV10, a gap as narrow as this crystal's is often half the real one, or less."]}, "run_times": {"this_property": ["Our DFT code, r²SCAN+rVV10 single point with Bader charges (10 atoms, 243 k-points): 63 s on 4 vCPUs (Intel Xeon)."]}}